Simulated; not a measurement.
{"formula": "Ba5Si2Sb", "space_group": "I4/mcm", "property": "Mössbauer parameters", "of": {"nucleus": "121Sb"}, "method": {"name": "r²SCAN", "program": "dft", "known_error": "In our tests its isomer shifts missed 16 measured ones by 0.5 mm/s on average, and its quadrupole couplings missed 83 measured ones of various elements, three of them Sb's, by 10% in the median."}, "notes": ["The parameters are for atoms at rest. Velocities are for the γ ray of 37.13 keV. The coupling is eQVzz, for the ground level's tabulated quadrupole moment Q of −543 mb (Stone, IAEA, INDC(NDS)-0833, 2021).", "The hyperfine field rests on the calculated magnetic order, leaves out its orbital and dipolar parts, and isn't given as a value. At Sb in Pd₂MnSb it was 15% too large (Phys. Rev. C 13, OSTI 7362589).", "The isomer shift is against InSb, from the density at the nucleus by a straight line that is fitted to the measured shifts of 16 sites. In our tests that line put InSb itself at +0.47 mm/s, and not at zero. How well it ranks similar crystals hasn't been tested.", "Spin–orbit coupling is left out, which can move the gradients at and beside Sb. In our tests it moved some heavy elements' by next to nothing, and Bi's in Bi₂Se₃ by over half.", "The gradients are those of the magnetic state, whose order, uneven filling of the orbitals or slight distortion can give a site a gradient or an asymmetry that the structure's symmetry forbids.", "The remaining notes are on the crystal's structure and ground state.", "r²SCAN can give a metal moments that are too large, or that the real one lacks, and can choose the wrong order."], "caution": "The crystal's structure or ground state is in some doubt; see the notes after the results.", "structure": {"cell": {"a": 8.759, "c": 16.267}, "sites": [["Ba", "4c", 0, 0, 0], ["Ba", "16l", 0.1748, 0.6748, 0.1406], ["Si", "8h", 0.3979, 0.8979, 0], ["Sb", "4a", 0, 0, 0.25]], "relaxed_in": "r²SCAN", "starting_structure": "a calculated one from the Alexandria database"}, "values": {"sites": {"Sb": {"isomer_shift_mm_per_s": 1.19, "quadrupole_coupling_mm_per_s": -3.29, "Vzz_1e21_V_per_m2": 7.5, "asymmetry": 0, "Vzz_axis": "along c", "contact_hyperfine_field_T": null}}}, "ground_state": {"method": "r²SCAN", "program": "dft", "energy_above_hull_meV_per_atom": 0, "magnetic_order": "ferromagnetic", "kind_of_order_is_decided_in_this_method": false}, "notes_on_the_results": {"notes": ["At Sb the calculation gives a contact hyperfine field of +4.6 T, counted as positive along the crystal's net spin moment.", "By Löwdin's projections, Sb's valence shell holds 1.54 s and 3.98 p electrons, of which the p orbital along the axis of Vzz holds 1.29 electrons, and the two across it 1.34 each on average. These counts move charge from anions to cations, so they compare only between sites with like neighbours, and to about 0.03 electron. In our tests an imbalance of under 0.2 electron followed the gradient poorly. In a few test crystals an s electron was worth about −19 mm/s of shift, and a p electron +1.", "The remaining notes are on the crystal's structure and ground state.", "The magnetic order is undecided, since a rougher run with opposed spins, which are slight within the atomic spheres, ended near or below parallel spins and wasn't followed up."]}, "run_times": {"this_property": ["r²SCAN single point with electric field gradients (16 atoms, 75 k-points, spin-polarised): 23 s on 16 vCPUs (AMD EPYC).", "r²SCAN single point (16 atoms, 75 k-points, spin-polarised): 30 s on 16 vCPUs (AMD EPYC).", "Together these used 14 vCPU-minutes."]}}